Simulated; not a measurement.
{"formula": "YZrNi2", "space_group": "Amm2", "property": "optical response and colour of a metal", "method": {"name": "r²SCAN", "program": "dft", "known_error": "In our tests on 21 metals, its reflectance near 633 nm missed the measured one by 4 percentage points in the median, but by 19 to 28 in copper, TiN and AuAl₂, and in an earlier test by 38 in VN."}, "notes": ["The spectrum is that of independent particles, without local fields or spin–orbit coupling. The free electrons' damping isn't calculated, but taken as 0.1 eV. The transitions between bands are smeared by 0.1 eV, and their lifetimes, which would smooth peaks and dips, are left out.", "A reflectance is a flat surface's at normal incidence, and the colour is that of its mirror reflection in daylight. They and ε are means over polarisations. The film is free-standing and has that mean ε, and the sunlight is AM1.5G. The sphere is far smaller than the wavelength, and a value for a range is a mean over photon energy.", "The lowest plasmon is taken as the first energy at which ε₁ rises through zero with an ε₂ under 2, or under 5 if that zero is sharp. The strongest peak of energy loss can lie far higher. Over 8 eV ε₁ often grazes zero, so the plasmon can be many eV wide, and another zero could have counted. Its energy hasn't been tested against measurement."], "structure": {"cell": {"a": 4.223, "b": 3.462, "c": 9.902}, "sites": [["Y", "2a", 0, 0, 0], ["Zr", "2b", 0.5, 0, 0.2759], ["Ni", "2a", 0, 0, 0.7243], ["Ni", "2b", 0.5, 0, 0.5718]], "relaxed_in": "r²SCAN", "starting_structure": "a calculated one from the Alexandria database"}, "values": {"unscreened_plasma_energy_of_free_electrons_eV": 4.05, "least_unscreened_plasma_energy_over_polarisations_eV": 3.59, "polarisation_of_plasmon_and_onset": "along b", "lowest_plasmon_eV": 13.88, "interband_onset_eV": null, "reflectance_percent": {"450 nm": 54, "550 nm": 55, "633 nm": 55, "650 nm": 56}, "permittivity_at_633_nm": {"ε1": -1.3, "ε2": 20}, "interband_ε2": {"0.5 eV": 68, "0.75 eV": 45, "1 eV": 29, "1.25 eV": 26, "1.5 eV": 27, "2 eV": 20, "3 eV": 14, "5 eV": 8.2}, "plasmonic_quality_−ε1/ε2_at_633_nm": 0.06, "colour_CIELAB": {"L*": 79, "a*": -1, "b*": 1, "C*": 1}, "sunlight_absorbed_by_an_opaque_piece_percent": 41, "daylight_through_a_10_nm_film_percent": 22, "width_of_hyperbolic_range_eV": 0.0, "absorption_of_a_small_sphere_in_water_um2_per_um3": {"400 to 700 nm": 15, "700 to 1350 nm": 5.3}, "mean_interband_ε2_from_800_to_2500_nm": 36}, "ground_state": {"method": "r²SCAN", "program": "dft", "energy_above_hull_meV_per_atom": 53, "magnetic_order": "none"}, "notes_on_the_results": {"notes": ["The free electrons' plasma energy is 4.05 eV (4.2 along a, 4.4 along b and 3.6 along c). The plasmon is given for light polarised along b, where the crystal conducts best. That polarisation's ε₁ first rises through zero at 1.24 eV, but with an ε₂ of 33 that is too damped to count as a plasmon. The lowest zero that is sharp, or has little loss, is the plasmon at 13.88 eV. By axis, the lowest plasmons are: 7.91 eV (a zero at 1.30 eV is too damped) along a, none under 8 eV (a zero at 1.24 eV is too damped) along b and none under 8 eV (a zero at 1.22 eV is too damped) along c.", "For light polarised along b, the ε₂ of the transitions between bands is already over 1 at 0.3 eV, the lowest energy that is looked at, so no onset is given. A clear window, in which it stays under 1 just above the plasmon, is looked for only where the plasmon lies under 5 eV.", "At 633 nm, by axis, ε is −0.33 + 19i along a, −4.1 + 19i along b and 0.55 + 23i along c. Depending on the polarisation, it reflects 53% along a, 57% along b and 55% along c, a contrast of 4 points.", "The absorption of a small sphere of it in water has no strong, clear peak between 0.5 and 5 eV, but rises to 63 μm² per μm³ by 5 eV. The sphere's plasmon needs ε₁ near −3.5 and a small ε₂.", "From 1.23 eV to 2.17 eV, ε₁ is negative for one polarisation and positive for another, and that is the widest of several such stretches. But to count as hyperbolic it has to be larger in size than ε₂ in both, and no such range is 0.05 eV wide. Within that stretch it comes nearest at 1.52 eV, where ε is 4.3 + 23i along a, −6.2 + 33i along b and 3.4 + 27i along c.", "The remaining notes are on the crystal's structure and ground state.", "Another structure of this formula, one from Alexandria in space group P2_1/m, lies 46 meV per atom below the crystal."]}, "run_times": {"this_property": ["r²SCAN single point with independent-particle optics (4 atoms, 864 k-points, 432-point k-mesh for the optics, 73 bands, k·p interpolation between the k-points): 74 s on 4 vCPUs (Intel Xeon)."]}}